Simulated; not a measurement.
{"formula": "Tc2O7", "space_group": "Pbca", "property": "effective masses", "method": {"name": "r²SCAN+rVV10 without spin–orbit coupling or phonons, as the bare bands' conductivity masses, averaged over each edge's carriers at 300 K", "program": "The DFT code and BoltzTraP2 26.3.1", "known_error": "We have no test on crystals of molecules or on bands as narrow as its electrons', whose masses depend strongly on the functional, and whose real carriers often hop as small polarons."}, "notes": ["A carrier's mass is the harmonic mean over directions.", "The distance to the next band is the least at one k-point, among the states within 0.1 eV of the edge.", "The remaining notes are on the crystal's structure and ground state.", "In a crystal of molecules, the gap in r²SCAN+rVV10 was typically 35 to 45% narrower than by G₀W₀ in our tests."], "structure": {"cell": {"a": 5.401, "b": 13.681, "c": 7.081}, "sites": [["Tc", "8c", 0.2028, 0.1083, 0.018], ["O", "4a", 0, 0, 0], ["O", "8c", 0.0644, 0.2112, 0.9452], ["O", "8c", 0.0502, 0.5864, 0.8786], ["O", "8c", 0.1946, 0.6225, 0.2409]], "relaxed_in": "r²SCAN+rVV10", "starting_structure": "a measured one from the Crystallography Open Database"}, "values": {"electron_mass_mₑ": 5.0, "electron_masses_by_direction_mₑ": {"along b": 3.6, "along c": 5.5, "along a": 6.9}, "electron_density_of_states_mass_mₑ": 4.6, "effective_density_of_conduction_states_at_300_K_per_cm3": 2.5e+20, "conduction_bottom_at": "Γ", "distance_to_the_next_conduction_band_eV": 0.0, "hole_mass_mₑ": 2.9, "hole_masses_by_direction_mₑ": {"along a": 1.6, "along c": 2.5, "along b": 38}, "hole_density_of_states_mass_mₑ": 4.6, "effective_density_of_valence_states_at_300_K_per_cm3": 2.5e+20, "valence_top_at": "Γ", "distance_to_the_next_valence_band_eV": 0.0}, "ground_state": {"method": "r²SCAN+rVV10", "program": "dft", "energy_above_hull_meV_per_atom": 0, "magnetic_order": "none"}, "notes_on_the_results": {"notes": ["The remaining notes are on the crystal's structure and ground state.", "Its volume ends 9% smaller than in the measured structure from which it began. The calculation leaves out thermal and zero-point expansion."]}, "run_times": {"this_property": ["r²SCAN+rVV10 single point with band energies, 6 runs (36 atoms, 24 k-points): from 16 s (bands at 4 k-points) to 93 s (bands at 320 k-points) on 16 vCPUs, summing to 5.1 min.", "r²SCAN+rVV10 single point with band energies (36 atoms, 24 k-points, bands at 1 k-point): 13 s on 4 vCPUs (AMD EPYC).", "BoltzTraP2, band interpolation and Boltzmann transport (36 atoms, 20 bands, 369 irreducible k-points): 14 s on 4 vCPUs (AMD EPYC).", "Together these used 83 vCPU-minutes."]}}